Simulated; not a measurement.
{"formula": "Hf3Ni2Ge3", "space_group": "Cmcm", "property": "relaxed structure and formation energy", "method": {"name": "r²SCAN", "program": "dft", "known_error": "On alloys and other crystals with few anions or none in our tests, it missed measured formation enthalpies by 0.05 eV per atom and volumes by 1.5% on average. Its competing phases and elements may have used any of our builds. Put on one zero, their energies agreed within 0.13 meV per atom in nine of ten, but about one magnetic run in fifty ended in another state."}, "notes": ["A learned potential took the relaxation's first steps, and DFT finished it. No distortion of lower symmetry was looked for, except any that an order of spins or orbitals brings, so the crystal may be unstable against one.", "The values with spin–orbit coupling rest on a further run, with no atom moved. All the others leave it out.", "The hull is built from a list of measured and predicted phases of these elements, in the same method. Most of those were relaxed by a learned potential and then loosely by DFT, which in a few left the potential's cell as it was.", "In our tests the cohesive energies of 22 transition metals missed by 0.4 eV per atom on average, and a compound carries its elements' errors in proportion.", "The states at the Fermi level are averaged over about 0.1 eV.", "A label such as Hf1 counts that element's sites, in the structure's order.", "The formation energy is relative to hcp Hf, ferromagnetic fcc Ni and diamond Ge.", "Our list of phases has no other structure of this formula, so none was compared."], "structure": {"cell": {"a": 3.899, "b": 9.896, "c": 13.168}, "sites": [["Hf", "4c", 0, 0.1366, 0.25], ["Hf", "8f", 0, 0.427, 0.1171], ["Ni", "8f", 0, 0.2811, 0.5953], ["Ge", "4c", 0, 0.8468, 0.25], ["Ge", "8f", 0, 0.1174, 0.041]], "relaxed_in": "r²SCAN", "before_relaxation": {"source": "a calculated one from the Open Quantum Materials Database", "space_group": "Cmcm", "cell": {"a": 3.922, "b": 9.966, "c": 13.233}, "sites": [["Hf", "4c", 0, 0.1374, 0.25], ["Hf", "8f", 0, 0.4279, 0.1174], ["Ni", "8f", 0, 0.281, 0.596], ["Ge", "4c", 0, 0.8487, 0.25], ["Ge", "8f", 0, 0.1173, 0.0408]]}}, "values": {"formation_energy_eV_per_atom": -0.739, "energy_above_hull_meV_per_atom": 36, "cohesive_energy_eV_per_atom": 5.74, "band_gap_eV": 0.0, "states_at_fermi_level_per_eV_per_atom": 0.44, "unenhanced_sommerfeld_coefficient_mJ_per_K2_per_mol_of_atoms": 1.03, "density_g_per_cm3": 11.38, "volume_Å3_per_atom": 15.88, "magnetic_order": "none", "formation_energy_with_spin_orbit_eV_per_atom": -0.738, "band_gap_with_spin_orbit_eV": 0.0, "states_at_fermi_level_with_spin_orbit_per_eV_per_atom": 0.44, "dimensions_of_bonding": 3, "is_polar": false, "nearest_neighbours_Å": {"Ni–Ge": 2.31, "Hf–Ge": 2.74}, "neighbours": {"Hf1": "5 Ge (2 at 2.76, 2 at 2.85 and 1 at 2.87 Å), 4 Ni at 2.94 Å and 6 Hf (4 at 3.34 and 2 at 3.36 Å)", "Hf2": "7 Ge (2 at 2.74, 4 at 2.89 and 1 at 3.22 Å), 4 Ni (2 at 2.85, 1 at 2.90 and 1 at 3.15 Å) and 5 Hf at 3.34 to 3.50 Å", "Ni": "4 Ge (2 at 2.31, 1 at 2.40 and 1 at 2.42 Å) and 6 Hf at 2.85 to 3.15 Å", "Ge1": "2 Ni at 2.40 Å (116° apart) and 7 Hf (4 at 2.74, 2 at 2.85 and 1 at 2.87 Å)", "Ge2": "3 Ni (2 at 2.31 and 1 at 2.42 Å), 1 Ge at 2.56 Å and 6 Hf (1 at 2.76, 4 at 2.89 and 1 at 3.22 Å)"}, "shortest_distances_of_other_pairs_Å": {"Ni–Ni": 3.24}, "lowest_mixture_of_other_formulas": [{"formula": "HfNiGe", "space_group": "F-43m", "share_of_atoms": 0.75, "formation_energy_eV_per_atom": -0.802, "structure_is_by_analogy": true}, {"formula": "Hf5Ge4", "space_group": "Pnma", "share_of_atoms": 0.188, "formation_energy_eV_per_atom": -0.763, "structure_is_from": "the Materials Project"}, {"formula": "HfGe2", "space_group": "Cmcm", "share_of_atoms": 0.062, "formation_energy_eV_per_atom": -0.479, "structure_is_from": "the Materials Project"}], "energy_above_that_mixture_meV_per_atom": 36}, "notes_on_the_results": {"notes": ["The relaxed crystal is itself among the listed phases, one built by analogy with a form of Hf₃Ni₂Si₃.", "No lower state came from starting with parallel or opposed spins."]}, "run_times": {"relaxation_and_ground_state": ["The learned potential PET-OMat, first guess at the structure, which DFT may not use (16 atoms): 11 s on 4 vCPUs (AMD EPYC).", "r²SCAN single point, 2 runs (16 atoms): 14 s (180 k-points, light settings) and 18 s (40 k-points, spin-polarised) on 4 vCPUs (AMD EPYC).", "r²SCAN single point, 9 runs: from 9 s (16 atoms, 180 k-points, spin-polarised, light settings) to 40 s (32 atoms, 90 k-points, spin-polarised, light settings) on 16 vCPUs (AMD EPYC), summing to 3.0 min.", "r²SCAN relaxation (16 atoms, 160 k-points, 6 steps): 14 s on 16 vCPUs (AMD EPYC).", "r²SCAN single point with band energies (16 atoms, 160 k-points, bands at 198 k-points): 21 s on 16 vCPUs (AMD EPYC).", "r²SCAN single point with density of states (16 atoms, 96 k-points, 768-point k-mesh for the density of states): 18 s on 16 vCPUs (Intel Xeon).", "r²SCAN+SOC single point with density of states (16 atoms, 96 k-points, 768-point k-mesh for the density of states): 71 s on 16 vCPUs (AMD EPYC).", "Together these used 84 vCPU-minutes."]}}